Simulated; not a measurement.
{"formula": "BaHgS2", "space_group": "Pmc2_1", "property": "the band gap in LAK, TASK, mTASK or HLE17, semilocal stand-ins for a hybrid", "method": {"name": "a meta-GGA made for gaps, starting from the crystal as relaxed in r²SCAN+rVV10", "program": "VASP 6.6.1", "settings": {"functional": "mTASK"}, "run_in": "mTASK", "in_general": "Each meta-GGA is self-consistent on the ground state's structure and magnetic order, without spin–orbit coupling. In our tests against measured gaps, mean errors for s–p semiconductors and wide-gap insulators were: TASK +0.1 and −0.5 eV, mTASK +0.4 and +0.5, LAK −0.2 and −2.4, HLE17 −0.3 and −1.7, and r²SCAN −0.6 and −2.5. All were low for oxides with empty d shells, and TASK averaged −0.7 in oxides and fluorides. VASP gives the levels, and our own scripts find the band edges. Any check in GPAW calls Libxc through a wrapper of our own for LAK and HLE17, and makes some of its PAW files afresh."}, "values": {"band_gap_in_mTASK_in_eV": 1.96, "excess_of_the_least_direct_gap_over_the_band_gap_in_mTASK_in_eV": 0.06}, "structure": {"cell": {"a": 4.218, "b": 14.363, "c": 7.337}, "sites": [["Ba", "2a", 0, 0.1015, 0], ["Ba", "2a", 0, 0.3911, 0.3221], ["Hg", "2b", 0.5, 0.142, 0.5035], ["Hg", "2b", 0.5, 0.3523, 0.8395], ["S", "2a", 0, 0.2234, 0.6155], ["S", "2b", 0.5, 0.0159, 0.2745], ["S", "2b", 0.5, 0.262, 0.1067], ["S", "2b", 0.5, 0.4688, 0.6142]], "relaxed_in": "r²SCAN+rVV10", "starting_structure": "a measured one from the Crystallography Open Database"}, "notes_on_the_results": {"notes": ["Band gap in mTASK, by VASP, on the structure that r²SCAN+rVV10 gave: 1.96 eV, indirect, from a point near k = (0.05, 0, 0) to the zone-boundary point k = (0, 0.5, 0). At their nearest, the two edges' k-points lie 0.23 Å⁻¹ apart. The least direct gap is 2.02 eV, at the zone-boundary point k = (0, 0.5, 0). Here k is in the reciprocal axes of the conventional cell.", "Band gap in r²SCAN+rVV10 itself, by our DFT code in the ground state: 1.44 eV, indirect, from a point near k = (0.05, 0, 0) to the zone-boundary point k = (0, 0.5, 0)."]}, "run_times": {"this_calculation": ["VASP, mTASK ground state and band-edge search (16 atoms, 24 k-points): 9.7 min on 16 vCPUs (Intel Xeon)."]}}